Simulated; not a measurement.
{"formula": "AcMnAsO6", "space_group": "P312", "property": "electric field gradients and quadrupole couplings", "method": {"name": "r²SCAN+U (U = 1.7 eV on Mn)", "program": "dft", "known_error": "In our tests on 74 crystals, none a known magnet or with a U, 83 quadrupole couplings lay typically 10% from the measured ones, but small ones can be far off, and in four salts with nearly degenerate d orbitals Fe's Mössbauer splittings were mostly 1.6 to 3 times too large."}, "notes": ["The gradients are for atoms at rest. Vzz is the tensor's principal value of largest size. A coupling is the size of eQVzz/h, for the isotope's tabulated quadrupole moment Q (Stone, IAEA, INDC(NDS)-0833, 2021).", "We haven't compared a gradient at Ac with measurement, so the known error doesn't cover it.", "The gradients are those of the magnetic state, whose order, uneven filling of the orbitals or slight distortion can give a site a gradient or an asymmetry that the structure's symmetry forbids. Where it makes a site's atoms differ, the largest is given. An NQR line leaves out the hyperfine field of that order, which would split it.", "The values leave out spin–orbit coupling.", "The remaining notes are on the crystal's structure and ground state.", "In our tests on oxides, the gap in r²SCAN with a U missed measured ones by 0.5 eV on average, and was about as often too wide as too narrow.", "r²SCAN+U can choose the wrong magnetic order, or give one to a crystal that really has none."], "caution": "Some of these results are doubtful; see the notes after them.", "structure": {"cell": {"a": 4.971, "c": 5.39}, "sites": [["Mn", "1a", 0, 0, 0], ["Ac", "1d", "1/3", "2/3", 0.5], ["As", "1e", "2/3", "1/3", 0], ["O", "6l", 0.343, 0.0553, 0.8057]], "relaxed_in": "r²SCAN+U (U = 1.7 eV on Mn)", "starting_structure": "a calculated one from the Alexandria database"}, "values": {"sites": {"Mn": {"Vzz_1e21_V_per_m2": 1.38, "asymmetry": 0.01, "isotope": "55Mn", "quadrupole_coupling_size_MHz": 11.0, "highest_NQR_line_MHz": 3.3}, "Ac": {"Vzz_1e21_V_per_m2": -40.5, "asymmetry": 0.0}, "As": {"Vzz_1e21_V_per_m2": 0.5, "asymmetry": 0.08, "Vzz_axis": "along c", "isotope": "75As", "quadrupole_coupling_size_MHz": 3.76, "highest_NQR_line_MHz": 1.88}, "O": {"Vzz_1e21_V_per_m2": -8.22, "asymmetry": 0.98, "isotope": "17O", "quadrupole_coupling_size_MHz": 5.09, "highest_NQR_line_MHz": 1.35}}}, "ground_state": {"method": "r²SCAN+U", "program": "dft", "energy_above_hull_meV_per_atom": 41, "magnetic_order": "antiferromagnetic"}, "notes_on_the_results": {"notes": ["By Löwdin's projections, As's p orbital along the axis of Vzz holds 0.65 electrons, and the two across it 0.67 each on average. These counts move charge from anions to cations, so they compare only between sites with like neighbours, and to about 0.03 electron. In our tests an imbalance of under 0.2 electron followed the gradient poorly.", "Where the asymmetry is near 1, Vzz's sign and axis say little."]}, "run_times": {"this_property": ["r²SCAN+U single point with electric field gradients (18 atoms, 224 k-points, spin-polarised): 74 s on 16 vCPUs (Intel Xeon).", "r²SCAN+U single point (18 atoms, 224 k-points, spin-polarised): 42 s on 16 vCPUs (AMD EPYC).", "Together these used 31 vCPU-minutes."]}}